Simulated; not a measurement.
{"series": "On the (111) face of a bixbyite oxide, a metal atom takes 3 OCH₃", "what_changes": "the compound", "about": "These values are gathered from the members' own records, and the series may have further members that aren't given here. A pair of members is compared in the methods that have both. The methods disagree on it if two put it in opposite orders, each by more than any stated margin, and it's otherwise too close to tell if one is within that margin. Signs are counted likewise. A percentage is null where the mean size is within the margin. Agreement between methods doesn't show that they're right.", "quantities": [{"quantity": "the energy to take up the last ligand from its acid, in eV", "methods_and_checks": ["A model of a step in thermal atomic layer etching. Materials and reagents are varied systematically, so this pair needn't be a known or workable etch. Each value is the energy of its equation's right side less the left, so a large positive one is a very unfavourable step. What isn't in square brackets is a gas. Each gas is the one written molecule, though some would condense or form dimers, as those of Al and Ga do strongly. Plane-wave PAW DFT, with no zero-point terms. Learned potentials proposed the structures, r²SCAN+rVV10 converged them, and any other method is a single point on those. RPBE has no dispersion term, so can put a state that dispersion binds, as it does a large adsorbed molecule, far too high. This sort missed our check against whether acetylacetone etches oxide powders continuously, a little or not at all, which tests only an order. Over 9 cases, the energy of an atom's whole removal from one flat face in r²SCAN+rVV10 put 7 of 20 like pairs (35%) in the measured order, where the mark was 75% and chance gives 50%. So these energies alone don't tell which oxides an acid etches. No other acid was tested. Split afterwards, 4 of 6 pairs of one valence were right, but only 3 of the other 14. The likely reason is that these energies lack the entropy of the gas that is used up, and so favour a metal that takes more ligands. With two or more ligands on the atom, one search alone can miss a far lower form. "], "members": [{"member": "In₂O₃", "note": "[In with 2 OCH₃, 2 H] + CH₃OH → [In with 3 OCH₃, 3 H]. With 2 OCH₃, 2 of the surface's own O have changed site. That state's energy includes this, on which the methods can differ much. With 3 OCH₃, 3 of the surface's own O have changed site. That state's energy includes this, on which the methods can differ much. By a learned potential, the surface with 2 OCH₃ on its In atom and 2 H on its O atoms is metastable by about 0.5 eV.", "r²SCAN+rVV10": -0.96, "HSE06-D3(BJ)": -0.83, "rev-vdW-DF2": -0.55, "RPBE": 0.39, "ωB97M-V": -0.96}, {"member": "Sc₂O₃", "note": "[Sc with 2 OCH₃, 2 H] + CH₃OH → [Sc with 3 OCH₃, 3 H]. With 2 OCH₃, 2 of the surface's own O have changed site. That state's energy includes this, on which the methods can differ much. With 3 OCH₃, 3 of the surface's own O have changed site. That state's energy includes this, on which the methods can differ much. By a learned potential, the surface with 2 OCH₃ on its Sc atom and 2 H on its O atoms is metastable by about 0.4 eV.", "r²SCAN+rVV10": -1.26, "HSE06-D3(BJ)": -1.19, "rev-vdW-DF2": -1.09, "RPBE": -0.41, "ωB97M-V": -1.3}, {"member": "Y₂O₃", "note": "[Y with 2 OCH₃, 2 H] + CH₃OH → [Y with 3 OCH₃, 3 H]. With 2 OCH₃, 2 of the surface's own O have changed site. That state's energy includes this, on which the methods can differ much. With 3 OCH₃, 3 of the surface's own O have changed site. That state's energy includes this, on which the methods can differ much.", "r²SCAN+rVV10": -1.99, "HSE06-D3(BJ)": -1.97, "rev-vdW-DF2": -1.7, "RPBE": -0.81, "ωB97M-V": -2.04}], "agreement": {"margin": 0.03, "all methods but RPBE": {"on_each_member's_sign": {"agree": 3, "disagree": 0}, "on_each_pair's_order": {"agree": 3, "disagree": 0}}, "all methods": {"on_each_member's_sign": {"agree": 2, "disagree": 1}, "on_each_pair's_order": {"agree": 3, "disagree": 0}}, "HSE06-D3(BJ) against r²SCAN+rVV10": {"on_each_member's_sign": {"agree": 3, "disagree": 0}, "on_each_pair's_order": {"agree": 3, "disagree": 0}, "mean_difference": 0.0733, "mean_absolute_difference_as_percent_of_the_mean_size": 5.2, "mean_absolute_difference_in_changes_between_members_as_percent_of_their_mean_size": 10.7}, "rev-vdW-DF2 against r²SCAN+rVV10": {"on_each_member's_sign": {"agree": 3, "disagree": 0}, "on_each_pair's_order": {"agree": 3, "disagree": 0}, "mean_difference": 0.29, "mean_absolute_difference_as_percent_of_the_mean_size": 20.7, "mean_absolute_difference_in_changes_between_members_as_percent_of_their_mean_size": 23.3}, "ωB97M-V against r²SCAN+rVV10": {"on_each_member's_sign": {"agree": 3, "disagree": 0}, "on_each_pair's_order": {"agree": 3, "disagree": 0}, "mean_difference": -0.03, "mean_absolute_difference_as_percent_of_the_mean_size": 2.1, "mean_absolute_difference_in_changes_between_members_as_percent_of_their_mean_size": 4.9}, "RPBE against r²SCAN+rVV10": {"on_each_member's_sign": {"agree": 2, "disagree": 1}, "on_each_pair's_order": {"agree": 3, "disagree": 0}, "mean_difference": 1.13, "mean_absolute_difference_as_percent_of_the_mean_size": 80.3, "mean_absolute_difference_in_changes_between_members_as_percent_of_their_mean_size": 48.5}}}, {"quantity": "the energy for the atom to leave with its ligands, in eV", "methods_and_checks": ["A model of a step in thermal atomic layer etching. Materials and reagents are varied systematically, so this pair needn't be a known or workable etch. Each value is the energy of its equation's right side less the left, so a large positive one is a very unfavourable step. What isn't in square brackets is a gas. Each gas is the one written molecule, though some would condense or form dimers, as those of Al and Ga do strongly. Plane-wave PAW DFT, with no zero-point terms. Learned potentials proposed the structures, r²SCAN+rVV10 converged them, and any other method is a single point on those. RPBE has no dispersion term, so can put a state that dispersion binds, as it does a large adsorbed molecule, far too high. This sort missed our check against whether acetylacetone etches oxide powders continuously, a little or not at all, which tests only an order. Over 9 cases, the energy of an atom's whole removal from one flat face in r²SCAN+rVV10 put 7 of 20 like pairs (35%) in the measured order, where the mark was 75% and chance gives 50%. So these energies alone don't tell which oxides an acid etches. No other acid was tested. Split afterwards, 4 of 6 pairs of one valence were right, but only 3 of the other 14. The likely reason is that these energies lack the entropy of the gas that is used up, and so favour a metal that takes more ligands. With two or more ligands on the atom, one search alone can miss a far lower form. "], "members": [{"member": "In₂O₃", "note": "[In with 3 OCH₃, 3 H] → [vacancy, 3 H] + In(OCH₃)₃. With 3 OCH₃, 3 of the surface's own O have changed site. That state's energy includes this, on which the methods can differ much. By a learned potential, the surface with 3 OCH₃ on its In atom and 3 H on its O atoms is metastable by about 0.2 eV.", "r²SCAN+rVV10": 5.25, "HSE06-D3(BJ)": 4.84, "rev-vdW-DF2": 4.21, "RPBE": 1.9, "ωB97M-V": 5.33}, {"member": "Sc₂O₃", "note": "[Sc with 3 OCH₃, 3 H] → [vacancy, 3 H] + Sc(OCH₃)₃. With 3 OCH₃, 3 of the surface's own O have changed site. That state's energy includes this, on which the methods can differ much.", "r²SCAN+rVV10": 6.01, "HSE06-D3(BJ)": 6.0, "rev-vdW-DF2": 5.32, "RPBE": 3.13, "ωB97M-V": 6.3}, {"member": "Y₂O₃", "note": "[Y with 3 OCH₃, 3 H] → [vacancy, 3 H] + Y(OCH₃)₃. With 3 OCH₃, 3 of the surface's own O have changed site. That state's energy includes this, on which the methods can differ much.", "r²SCAN+rVV10": 7.55, "HSE06-D3(BJ)": 7.45, "rev-vdW-DF2": 6.77, "RPBE": 4.33, "ωB97M-V": 7.81}], "agreement": {"margin": 0.03, "all methods but RPBE": {"on_each_member's_sign": {"agree": 3, "disagree": 0}, "on_each_pair's_order": {"agree": 3, "disagree": 0}}, "all methods": {"on_each_member's_sign": {"agree": 3, "disagree": 0}, "on_each_pair's_order": {"agree": 3, "disagree": 0}}, "HSE06-D3(BJ) against r²SCAN+rVV10": {"on_each_member's_sign": {"agree": 3, "disagree": 0}, "on_each_pair's_order": {"agree": 3, "disagree": 0}, "mean_difference": -0.173, "mean_absolute_difference_as_percent_of_the_mean_size": 2.8, "mean_absolute_difference_in_changes_between_members_as_percent_of_their_mean_size": 17.4}, "rev-vdW-DF2 against r²SCAN+rVV10": {"on_each_member's_sign": {"agree": 3, "disagree": 0}, "on_each_pair's_order": {"agree": 3, "disagree": 0}, "mean_difference": -0.837, "mean_absolute_difference_as_percent_of_the_mean_size": 13.3, "mean_absolute_difference_in_changes_between_members_as_percent_of_their_mean_size": 15.2}, "ωB97M-V against r²SCAN+rVV10": {"on_each_member's_sign": {"agree": 3, "disagree": 0}, "on_each_pair's_order": {"agree": 3, "disagree": 0}, "mean_difference": 0.21, "mean_absolute_difference_as_percent_of_the_mean_size": 3.3, "mean_absolute_difference_in_changes_between_members_as_percent_of_their_mean_size": 9.1}, "RPBE against r²SCAN+rVV10": {"on_each_member's_sign": {"agree": 3, "disagree": 0}, "on_each_pair's_order": {"agree": 3, "disagree": 0}, "mean_difference": -3.15, "mean_absolute_difference_as_percent_of_the_mean_size": 50.2, "mean_absolute_difference_in_changes_between_members_as_percent_of_their_mean_size": 20.4}}}, {"quantity": "the energy of the whole removal from this site, in eV", "methods_and_checks": ["A model of a step in thermal atomic layer etching. Materials and reagents are varied systematically, so this pair needn't be a known or workable etch. Each value is the energy of its equation's right side less the left, so a large positive one is a very unfavourable step. What isn't in square brackets is a gas. Each gas is the one written molecule, though some would condense or form dimers, as those of Al and Ga do strongly. Plane-wave PAW DFT, with no zero-point terms. Learned potentials proposed the structures, r²SCAN+rVV10 converged them, and any other method is a single point on those. RPBE has no dispersion term, so can put a state that dispersion binds, as it does a large adsorbed molecule, far too high. This sort missed our check against whether acetylacetone etches oxide powders continuously, a little or not at all, which tests only an order. Over 9 cases, the energy of an atom's whole removal from one flat face in r²SCAN+rVV10 put 7 of 20 like pairs (35%) in the measured order, where the mark was 75% and chance gives 50%. So these energies alone don't tell which oxides an acid etches. No other acid was tested. Split afterwards, 4 of 6 pairs of one valence were right, but only 3 of the other 14. The likely reason is that these energies lack the entropy of the gas that is used up, and so favour a metal that takes more ligands. With two or more ligands on the atom, one search alone can miss a far lower form. "], "members": [{"member": "In₂O₃", "note": "[surface] + 3 CH₃OH → [vacancy, 3 H] + In(OCH₃)₃.", "r²SCAN+rVV10": 1.63, "HSE06-D3(BJ)": 1.67, "rev-vdW-DF2": 1.43, "RPBE": 1.31, "ωB97M-V": 1.69}, {"member": "Sc₂O₃", "note": "[surface] + 3 CH₃OH → [vacancy, 3 H] + Sc(OCH₃)₃.", "r²SCAN+rVV10": 1.4, "HSE06-D3(BJ)": 1.57, "rev-vdW-DF2": 1.25, "RPBE": 0.98, "ωB97M-V": 1.5}, {"member": "Y₂O₃", "note": "[surface] + 3 CH₃OH → [vacancy, 3 H] + Y(OCH₃)₃.", "r²SCAN+rVV10": 1.5, "HSE06-D3(BJ)": 1.57, "rev-vdW-DF2": 1.36, "RPBE": 0.94, "ωB97M-V": 1.59}], "agreement": {"margin": 0.03, "all methods but RPBE": {"on_each_member's_sign": {"agree": 3, "disagree": 0}, "on_each_pair's_order": {"agree": 2, "disagree": 0, "too_close_to_tell": 1}}, "all methods": {"on_each_member's_sign": {"agree": 3, "disagree": 0}, "on_each_pair's_order": {"agree": 2, "disagree": 1}}, "HSE06-D3(BJ) against r²SCAN+rVV10": {"on_each_member's_sign": {"agree": 3, "disagree": 0}, "on_each_pair's_order": {"agree": 2, "disagree": 0, "too_close_to_tell": 1}, "mean_difference": 0.0933, "mean_absolute_difference_as_percent_of_the_mean_size": 6.2, "mean_absolute_difference_in_changes_between_members_as_percent_of_their_mean_size": 56.5}, "rev-vdW-DF2 against r²SCAN+rVV10": {"on_each_member's_sign": {"agree": 3, "disagree": 0}, "on_each_pair's_order": {"agree": 3, "disagree": 0}, "mean_difference": -0.163, "mean_absolute_difference_as_percent_of_the_mean_size": 10.8, "mean_absolute_difference_in_changes_between_members_as_percent_of_their_mean_size": 26.1}, "ωB97M-V against r²SCAN+rVV10": {"on_each_member's_sign": {"agree": 3, "disagree": 0}, "on_each_pair's_order": {"agree": 3, "disagree": 0}, "mean_difference": 0.0833, "mean_absolute_difference_as_percent_of_the_mean_size": 5.5, "mean_absolute_difference_in_changes_between_members_as_percent_of_their_mean_size": 17.4}, "RPBE against r²SCAN+rVV10": {"on_each_member's_sign": {"agree": 3, "disagree": 0}, "on_each_pair's_order": {"agree": 2, "disagree": 1}, "mean_difference": -0.433, "mean_absolute_difference_as_percent_of_the_mean_size": 28.7, "mean_absolute_difference_in_changes_between_members_as_percent_of_their_mean_size": 104.3}}}, {"quantity": "the energy of the whole removal from the bulk crystal, in eV", "methods_and_checks": ["A model of a step in thermal atomic layer etching. Materials and reagents are varied systematically, so this pair needn't be a known or workable etch. Each value is the energy of its equation's right side less the left, so a large positive one is a very unfavourable step. What isn't in square brackets is a gas. Each gas is the one written molecule, though some would condense or form dimers, as those of Al and Ga do strongly. Plane-wave PAW DFT, with no zero-point terms. Learned potentials proposed the structures, r²SCAN+rVV10 converged them, and any other method is a single point on those. RPBE has no dispersion term, so can put a state that dispersion binds, as it does a large adsorbed molecule, far too high. This sort missed our check against whether acetylacetone etches oxide powders continuously, a little or not at all, which tests only an order. Over 9 cases, the energy of an atom's whole removal from one flat face in r²SCAN+rVV10 put 7 of 20 like pairs (35%) in the measured order, where the mark was 75% and chance gives 50%. So these energies alone don't tell which oxides an acid etches. No other acid was tested. Split afterwards, 4 of 6 pairs of one valence were right, but only 3 of the other 14. The likely reason is that these energies lack the entropy of the gas that is used up, and so favour a metal that takes more ligands. With two or more ligands on the atom, one search alone can miss a far lower form. "], "members": [{"member": "In₂O₃", "note": "[In's share of the crystal] + 3 CH₃OH → In(OCH₃)₃ + 1.5 H₂O.", "r²SCAN+rVV10": 2.87, "HSE06-D3(BJ)": 2.81, "rev-vdW-DF2": 2.35, "RPBE": 1.62, "ωB97M-V": 2.87}, {"member": "Sc₂O₃", "note": "[Sc's share of the crystal] + 3 CH₃OH → Sc(OCH₃)₃ + 1.5 H₂O.", "r²SCAN+rVV10": 2.77, "HSE06-D3(BJ)": 2.9, "rev-vdW-DF2": 2.41, "RPBE": 1.65, "ωB97M-V": 2.84}, {"member": "Y₂O₃", "note": "[Y's share of the crystal] + 3 CH₃OH → Y(OCH₃)₃ + 1.5 H₂O.", "r²SCAN+rVV10": 2.91, "HSE06-D3(BJ)": 2.97, "rev-vdW-DF2": 2.6, "RPBE": 1.82, "ωB97M-V": 2.96}], "agreement": {"margin": 0.03, "all methods but RPBE": {"on_each_member's_sign": {"agree": 3, "disagree": 0}, "on_each_pair's_order": {"agree": 2, "disagree": 1}}, "all methods": {"on_each_member's_sign": {"agree": 3, "disagree": 0}, "on_each_pair's_order": {"agree": 2, "disagree": 1}}, "HSE06-D3(BJ) against r²SCAN+rVV10": {"on_each_member's_sign": {"agree": 3, "disagree": 0}, "on_each_pair's_order": {"agree": 2, "disagree": 1}, "mean_difference": 0.0433, "mean_absolute_difference_as_percent_of_the_mean_size": 2.9, "mean_absolute_difference_in_changes_between_members_as_percent_of_their_mean_size": 135.7}, "rev-vdW-DF2 against r²SCAN+rVV10": {"on_each_member's_sign": {"agree": 3, "disagree": 0}, "on_each_pair's_order": {"agree": 2, "disagree": 1}, "mean_difference": -0.397, "mean_absolute_difference_as_percent_of_the_mean_size": 13.9, "mean_absolute_difference_in_changes_between_members_as_percent_of_their_mean_size": 150.0}, "ωB97M-V against r²SCAN+rVV10": {"on_each_member's_sign": {"agree": 3, "disagree": 0}, "on_each_pair's_order": {"agree": 2, "disagree": 0, "too_close_to_tell": 1}, "mean_difference": 0.04, "mean_absolute_difference_as_percent_of_the_mean_size": 1.4, "mean_absolute_difference_in_changes_between_members_as_percent_of_their_mean_size": 50.0}, "RPBE against r²SCAN+rVV10": {"on_each_member's_sign": {"agree": 3, "disagree": 0}, "on_each_pair's_order": {"agree": 2, "disagree": 0, "too_close_to_tell": 1}, "mean_difference": -1.15, "mean_absolute_difference_as_percent_of_the_mean_size": 40.5, "mean_absolute_difference_in_changes_between_members_as_percent_of_their_mean_size": 114.3}}}]}